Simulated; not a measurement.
{"formula": "ScNi9Zn2", "space_group": "P4/mmm", "property": "optical response and colour of a metal", "method": {"name": "r²SCAN", "program": "dft", "known_error": "In our tests on 21 metals, its reflectance near 633 nm missed the measured one by 4 percentage points in the median, but by 19 to 28 in copper, TiN and AuAl₂, and in an earlier test by 38 in VN."}, "notes": ["The spectrum is that of independent particles, without local fields or spin–orbit coupling. The free electrons' damping isn't calculated, but taken as 0.1 eV. The transitions between bands are smeared by 0.1 eV, and their lifetimes, which would smooth peaks and dips, are left out.", "A reflectance is a flat surface's at normal incidence, and the colour is that of its mirror reflection in daylight. They and ε are means over polarisations. The film is free-standing and has that mean ε, and the sunlight is AM1.5G. The sphere is far smaller than the wavelength, and a value for a range is a mean over photon energy.", "These are the figures of the magnetic order that is given, and can change much with that order. The plasma energy and colour can be far off if the moments are false.", "The lowest plasmon is taken as the first energy at which ε₁ rises through zero with an ε₂ under 2, or under 5 if that zero is sharp. The strongest peak of energy loss can lie far higher. Over 8 eV ε₁ often grazes zero, so the plasmon can be many eV wide, and another zero could have counted. Its energy hasn't been tested against measurement.", "The remaining notes are on the crystal's structure and ground state.", "r²SCAN can give a metal moments that are too large, or that the real one lacks, and can choose the wrong order."], "values": {"unscreened_plasma_energy_of_free_electrons_eV": 3.9, "least_unscreened_plasma_energy_over_polarisations_eV": 3.13, "polarisation_of_plasmon_and_onset": "across c", "lowest_plasmon_eV": 11.48, "interband_onset_eV": null, "reflectance_percent": {"450 nm": 55, "550 nm": 65, "633 nm": 69, "650 nm": 70}, "permittivity_at_633_nm": {"ε1": -14, "ε2": 23}, "interband_ε2": {"0.5 eV": 71, "0.75 eV": 66, "1 eV": 52, "1.25 eV": 41, "1.5 eV": 35, "2 eV": 22, "3 eV": 11, "5 eV": 7.1}, "plasmonic_quality_−ε1/ε2_at_633_nm": 0.59, "colour_CIELAB": {"L*": 84, "a*": 1, "b*": 8, "C*": 8}, "sunlight_absorbed_by_an_opaque_piece_percent": 35, "daylight_through_a_10_nm_film_percent": 23, "width_of_hyperbolic_range_eV": 0.0, "absorption_of_a_small_sphere_in_water_um2_per_um3": {"400 to 700 nm": 17, "700 to 1350 nm": 3.6}, "mean_interband_ε2_from_800_to_2500_nm": 52}, "structure": {"cell": {"a": 3.6, "c": 10.631}, "sites": [["Sc", "1a", 0, 0, 0], ["Ni", "1c", 0.5, 0.5, 0], ["Ni", "2e", 0, 0.5, 0.5], ["Ni", "2h", 0.5, 0.5, 0.3368], ["Ni", "4i", 0, 0.5, 0.1779], ["Zn", "2g", 0, 0, 0.3396]], "relaxed_in": "r²SCAN", "starting_structure": "a calculated one from the Alexandria database"}, "ground_state": {"method": "r²SCAN", "program": "dft", "energy_above_hull_meV_per_atom": 44, "magnetic_order": "ferromagnetic"}, "notes_on_the_results": {"notes": ["The free electrons' plasma energy is 3.90 eV (4.2 across c and 3.1 along c). The plasmon is given for light polarised across c, where the crystal conducts best. With the transitions between bands, the lowest plasmon lies at 11.48 eV, where that polarisation's ε₁ rises through zero and ε₂, with the free electrons' part, is 1.9.", "For light polarised across c, the ε₂ of the transitions between bands is already over 1 at 0.3 eV, the lowest energy that is looked at, so no onset is given. A clear window, in which it stays under 1 just above the plasmon, is looked for only where the plasmon lies under 5 eV.", "At 633 nm, depending on the polarisation, it reflects 67% across c and 73% along c, a contrast of 6 points.", "The absorption of a small sphere of it in water has no strong, clear peak between 0.5 and 5 eV, but rises to 76 μm² per μm³ by 5 eV. The sphere's plasmon needs ε₁ near −3.5 and a small ε₂.", "From 0.39 eV to 0.70 eV, ε₁ is negative for one polarisation and positive for another. But to count as hyperbolic it has to be larger in size than ε₂ in both, and no such range is 0.05 eV wide. Within that stretch it comes nearest at 0.56 eV, where ε is −24 + 65i across c and 14 + 100i along c."]}, "run_times": {"this_property": ["r²SCAN single point with independent-particle optics (12 atoms, 600 k-points, 300-point k-mesh for the optics, 199 bands, k·p interpolation between the k-points, spin-polarised): 2.0 min on 16 vCPUs (Intel Xeon)."]}}